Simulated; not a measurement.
{"formula": "CsSrTaS4", "space_group": "P2_1/m", "property": "spin–orbit splittings at the band edges", "method": {"name": "r²SCAN with spin–orbit coupling", "program": "dft", "known_error": "In our tests on 11 semiconductors with no atom heavier than tellurium, r²SCAN's split-off energies were typically 5% under the measured ones (in Carrier and Wei, arXiv:cond-mat/0403409), while its gaps are usually too narrow, and its spin splittings have had only one test against measurement (Sakano et al., arXiv:1205.3005)."}, "notes": ["The bands, and so the gap, were made self-consistent with spin–orbit coupling, with no atom moved.", "The crystal has an inversion, which with time reversal keeps every level twofold, so no band's spins are split.", "Coordinates of k are in the reciprocal axes of the conventional cell.", "The remaining notes are on the crystal's structure and ground state.", "The gap in r²SCAN+rVV10 is typically 20 to 30% too narrow, by our tests."], "values": {"r²SCAN_gap_without_the_coupling_eV": 2.9, "r²SCAN_gap_with_the_coupling_eV": 2.89, "valence_top_at": "near k = (0.33, 0, 0.25)", "conduction_bottom_at": "Γ", "valence_spin_splitting_meV": 0, "valence_spin_splitting_coefficient_α_eV_Å": 0, "conduction_spin_splitting_meV": 0, "conduction_spin_splitting_coefficient_α_eV_Å": 0}, "structure": {"cell": {"a": 6.946, "b": 6.957, "c": 9.456, "beta": 108.3}, "sites": [["Cs", "2e", 0.2199, 0.25, 0.4344], ["Sr", "2e", 0.2697, 0.25, 0.9524], ["Ta", "2e", 0.7094, 0.25, 0.823], ["S", "2e", 0.9052, 0.25, 0.0643], ["S", "2e", 0.9062, 0.25, 0.6713], ["S", "4f", 0.5038, 0.006, 0.2172]], "relaxed_in": "r²SCAN+rVV10", "starting_structure": "a calculated one from the Alexandria database"}, "ground_state": {"method": "r²SCAN+rVV10", "program": "dft", "energy_above_hull_meV_per_atom": 0, "magnetic_order": "none"}, "notes_on_the_results": {"notes": ["Without the coupling, neither edge is a threefold level that lies clear of the other bands, so no split-off energy is given."]}, "run_times": {"this_property": ["r²SCAN single point, 2 runs (14 atoms): 15 s (24 k-points) and 35 s (90 k-points) on 4 vCPUs (Intel Xeon).", "r²SCAN single point with band energies (14 atoms, 24 k-points, bands at 76 k-points): 10 s on 16 vCPUs (AMD EPYC).", "r²SCAN single point with band energies, 2 runs (14 atoms, 24 k-points): 17 s (bands at 11 k-points) and 24 s (bands at 27 k-points) on 4 vCPUs (Intel Xeon).", "r²SCAN+SOC single point with band energies (14 atoms, 24 k-points, with a search for the band edges over many further k-points): 10 s on 16 vCPUs (AMD EPYC).", "Together these used 11 vCPU-minutes."]}}